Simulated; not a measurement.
{"material": "A free film of monoclinic (P2₁/c) Hf0.5Zr0.5O2 with (-111) faces, 6 layers of cations thick, at its crystal's own lattice, bare", "series": ["A free film of monoclinic (P2₁/c) Hf0.5Zr0.5O2 with (-111) faces, at its crystal's own lattice, bare. What changes is the thickness.", "A free film of a compound in the phase monoclinic (P2₁/c) with (-111) faces, 6 layers of cations thick, at its crystal's own lattice, bare. What changes is the compound.", "A free film of monoclinic (P2₁/c) Hf0.5Zr0.5O2 with (-111) faces, 6 layers of cations thick, at its crystal's own lattice, with both faces ended alike. What changes is the ending.", "A free film of monoclinic (P2₁/c) Hf0.5Zr0.5O2 with (-111) faces, 6 layers of cations thick, at its crystal's own lattice, bare. What changes is the cell, in which a larger one allows more reconstructions.", "A free film of Hf0.5Zr0.5O2 with faces that come from the fluorite cube's {111}, 6 layers of cations thick, at its crystal's own lattice, bare. What changes is the phase and its face."], "method": "Plane-wave PAW DFT in VASP 6.6.1, with static nuclei and a 600 eV cutoff, on a neutral periodic film of Zr12Hf12O48 with 14 Å of vacuum and a dipole correction. It was cut from the crystal's r²SCAN+rVV10 structure (indexed on a cell of 5.107, 5.209 and 5.268 Å at 90.0°, 99.2° and 90.0°), with a face of 6.726 × 7.295 Å at 63.6°. Hf and Zr fill alternate planes, which cross the film. Energies are on a 1×2 k-mesh that is shifted off Γ. Levels are on a 2×2 one with Γ, which can miss a band's edge, and so are HSE06's energies, as differences from r²SCAN+rVV10's. One-shot HSE06 is HSE06's energy and levels on r²SCAN+rVV10's orbitals, without self-consistency. There is no vibrational energy, substrate or electrode. The learned potential PET-MAD, with an electrostatic term of ours, relaxed 512 arrangements of a face on 1 cut between the layers of cations, with the inside held, and then 10 whole films. It also relaxed 3 starts made from the forms that like films take at another thickness or strain, in a smaller cell or in a like compound, or from its own with Hf and Zr exchanged. With steps from PET-MAD, r²SCAN+rVV10 relaxed 1 structure. No larger cell was searched, and no other phase unless this film or a like one fell into it. Every atom was free, with no symmetry. The other functionals' values are single points on that structure and on its crystal's. By our own marks, a film keeps its phase if at most a twentieth of its middle layers' bonds break, as few are new, and as vectors they lie within 0.42 Å of the crystal's on average. A bond that moves by over 1.2 Å counts as broken.", "known_errors": ["r²SCAN+rVV10's bare surface energies, as means over Wulff shapes, against 17 measured on oxides, nearly all by calorimetry on powders: 28% off on average (our mark is 25%), and 7 are too large in size; the changes between them are 79% off (mark 50%), and 37 of 49 go the right way. This missed our marks. The measurements disagree too: monoclinic ZrO2 has 3.45 J/m² by its heat of solution (Radha et al., 2009), and 1.93 by that of adsorbing water (Drazin and Castro, 2015).", "r²SCAN+rVV10's shifts of the outer atoms, against 18 from diffraction on TiO2, Al2O3, MgO and ZnO: 64% off on average (our mark is 40%), and 12 are too large in size; 16 of 18 have the right sign. This missed our marks.", "The crystals' ionisation energies in HSE06, one-shot or self-consistent, against 9 from photoemission on oxides and GaN: 7% off on average (our mark is 10%), and 3 are too large in size; the changes between them are 71% off (mark 50%), and 24 of 27 go the right way. This missed our marks.", "A search with twice the effort, from another seed, found a lower form, by over 0.02 J/m², in 0 of 40 bare films that keep their phase. The largest gain was 0.00 J/m², or 0% of their mean surface energy.", "The records give the forms so found, but a film with no such start may have missed as much.", "In PBEsol, Quantum ESPRESSO's energies for each area differ from VASP's by 1.1% on average, in 82 of our bare films.", "On average over the 306 of our bare Hf0.5Zr0.5O2 films that had both, one-shot HSE06 differs from self-consistent HSE06 by 0.2% in the energy for each area, +0.05 eV (+0.6%) in the ionisation energy and +0.13 eV (+2.4%) in the gap."], "thickness_at_the_crystal's_density_nm": 1.89, "r²SCAN+rVV10_phase": "Of the 78 bonds that its middle has as cut, it has broken 0, and it has made 0 new. As vectors they lie 0.02 Å from the crystal's. The coordination there is 6.7. So it keeps its phase.", "energies": {"about": "The film's energy over that of its crystal, for the area of its two faces, so it's their mean.", "surface_energy_J_per_m2": {"r²SCAN+rVV10": 1.429, "r²SCAN": 1.196, "PBEsol": 1.126, "LDA": 1.34, "one-shot HSE06": 1.083, "spread_as_percent_of_the_main_value": 24}, "the_compound's_usual_phase": "monoclinic (P2₁/c)", "the_film's_energy_over_that_phase's_crystal_meV_per_cation": {"r²SCAN+rVV10": 326.7, "r²SCAN": 273.5, "PBEsol": 257.5, "LDA": 306.4, "one-shot HSE06": 247.6}}, "r²SCAN+rVV10_stress": {"about": "The film's stress beyond its crystal's, as the mean of its two faces. It's positive where a face would shrink, and x is along the cell's first axis.", "surface_stress_N_per_m": {"xx": 3.75, "yy": 2.24, "xy": 0.12}}, "levels_eV": {"the_top's_vacuum_over_the_bottom's": {"r²SCAN+rVV10": -0.01, "r²SCAN": -0.01, "PBEsol": -0.01, "LDA": -0.01}, "about_the_edges": "Against the vacuum beside each face. The film's own edges are its last filled and first empty levels, wherever in the film they lie. The crystal's edges are those of the bulk, placed by the mean potential at the middle layers' cations, so they leave out surface states and confinement.", "the_film's_own_edges": {"r²SCAN+rVV10": {"top": {"ionisation_energy": 6.82, "electron_affinity": 2.87}, "bottom": {"ionisation_energy": 6.84, "electron_affinity": 2.89}, "gap": 3.95}, "one-shot HSE06": {"top": {"ionisation_energy": 7.58, "electron_affinity": 2.43}, "bottom": {"ionisation_energy": 7.59, "electron_affinity": 2.44}, "gap": 5.15}}, "the_crystal's_edges": {"r²SCAN+rVV10": {"top": {"ionisation_energy": 7.2, "electron_affinity": 2.94}, "bottom": {"ionisation_energy": 7.22, "electron_affinity": 2.95}, "gap": 4.27}, "one-shot HSE06": {"top": {"ionisation_energy": 7.94, "electron_affinity": 2.49}, "bottom": {"ionisation_energy": 7.95, "electron_affinity": 2.5}, "gap": 5.44}}}, "r²SCAN+rVV10_structure": {"about": "Coordinations are Hoppe's effective ones, with their weighted bond lengths. An anion's charge is Bader's, with its hydrogens'. A face's anions are those down to 1.2 Å under its outer layer of cations.", "space_group_within_0.05_A": "P1", "its_cut_leaves_two_like_faces": true, "the_crystal": {"coordination": 6.7, "bond_A": 2.134, "bader_charge_e": 2.67, "anions": ["4 O on 3 cations at 2.09 Å, -1.31 e", "4 O on 4 cations at 2.20 Å, -1.36 e"]}, "layers_of_cations_from_the_top": {"coordination": [5.8, 6.8, 6.7, 6.7, 6.8, 5.8], "bond_A": [2.114, 2.134, 2.133, 2.133, 2.134, 2.115], "bader_charge_e": [2.63, 2.67, 2.67, 2.67, 2.67, 2.63]}, "spacings_between_them_A": [3.164, 3.15, 3.15, 3.149, 3.159], "their_changes_from_the_crystal's_percent": [0.5, 0.1, 0.1, 0.1, 0.4], "each_face's_anions_and_any_foreign_ones_inside": {"top": ["1 O on 2 cations at 1.97 Å, -1.21 e", "4 O on 3 cations at 2.14 Å, -1.33 e", "2 O on 4 cations at 2.19 Å, -1.36 e"], "bottom": ["1 O on 2 cations at 1.98 Å, -1.21 e", "4 O on 3 cations at 2.14 Å, -1.33 e", "2 O on 4 cations at 2.19 Å, -1.36 e"]}, "cell_A": [[6.726, 0.0, 0.0], [3.239, 6.537, 0.0], [0.0, 0.0, 32.2]], "fractional_positions": {"O": "0.4711 0.8536 0.7830; 0.8532 0.9865 0.7697; 0.3790 0.5030 0.7662; 0.0884 0.1638 0.7542; 0.8203 0.5274 0.7470; 0.4924 0.1747 0.7228; 0.0486 0.6985 0.7162; 0.3988 0.8261 0.7053; 0.7892 0.2381 0.6860; 0.1499 0.3520 0.6744; 0.7006 0.8785 0.6670; 0.3918 0.5228 0.6529; 0.1128 0.9009 0.6388; 0.7943 0.5474 0.6261; 0.3532 0.0743 0.6199; 0.7132 0.1917 0.6082; 0.0959 0.5931 0.5872; 0.4540 0.7219 0.5760; 0.0096 0.2466 0.5690; 0.6968 0.8921 0.5557; 0.4197 0.2660 0.5410; 0.0983 0.9161 0.5282; 0.6602 0.4391 0.5223; 0.0132 0.5631 0.5101; 0.4023 0.9581 0.4894; 0.7590 0.0871 0.4780; 0.3145 0.6127 0.4714; 0.0019 0.2578 0.4579; 0.7247 0.6314 0.4431; 0.4033 0.2820 0.4307; 0.9653 0.8047 0.4243; 0.3191 0.9291 0.4121; 0.7038 0.3276 0.3915; 0.0662 0.4521 0.3805; 0.6187 0.9807 0.3734; 0.3093 0.6228 0.3603; 0.0296 0.0002 0.3457; 0.7119 0.6495 0.3326; 0.2696 0.1738 0.3259; 0.6251 0.2856 0.3138; 0.0191 0.6901 0.2943; 0.3704 0.8261 0.2835; 0.9222 0.3521 0.2773; 0.6044 0.9930 0.2543; 0.3362 0.3535 0.2436; 0.0281 0.0263 0.2340; 0.5687 0.5359 0.2308; 0.9436 0.6658 0.2170", "Hf": "0.2149 0.8408 0.7549; 0.1702 0.3943 0.7380; 0.5121 0.2105 0.6573; 0.4685 0.7632 0.6437; 0.8142 0.5820 0.5596; 0.7732 0.1313 0.5459; 0.1195 0.9472 0.4614; 0.0777 0.4977 0.4485; 0.4232 0.3141 0.3644; 0.3864 0.8599 0.3497; 0.7347 0.6794 0.2620; 0.6874 0.2381 0.2531", "Zr": "0.7312 0.2853 0.7474; 0.6779 0.8446 0.7392; 0.0292 0.6676 0.6500; 0.9933 0.2118 0.6354; 0.3393 0.0292 0.5511; 0.2967 0.5793 0.5384; 0.6436 0.3954 0.4538; 0.6023 0.9442 0.4401; 0.9491 0.7630 0.3557; 0.9056 0.3152 0.3428; 0.2468 0.1301 0.2613; 0.1985 0.6802 0.2437"}}, "run_times": ["a crystal's r²SCAN+rVV10 relaxation in VASP, with steps from PET-MAD (12 atoms): 255 s on 16 vCPUs (AMD EPYC).", "a search of the faces with the learned potential PET-MAD, 2 runs (72 atoms): 281 to 416 s each on 16 vCPUs (AMD EPYC, Intel Xeon).", "a film's r²SCAN+rVV10 relaxation in VASP, with steps from PET-MAD (72 atoms): 932 s on 16 vCPUs (AMD EPYC).", "relaxations with the learned potential PET-MAD (72 atoms): 47 s on 8 vCPUs (Intel Xeon).", "a film's single points in VASP, in r²SCAN+rVV10, r²SCAN, PBEsol and the LDA, with Bader's charges by critic2 (72 atoms): 1,049 s on 16 vCPUs (AMD EPYC).", "a film's one-shot HSE06 single point in VASP, after one in r²SCAN+rVV10 (72 atoms): 1,477 s on 32 vCPUs (AMD EPYC).", "a crystal's single points in VASP, in r²SCAN+rVV10, r²SCAN, PBEsol and the LDA, with Bader's charges by critic2 (12 atoms): 233 s on 8 vCPUs (AMD EPYC).", "a crystal's one-shot HSE06 single point in VASP, after one in r²SCAN+rVV10, 2 runs (12 atoms): 210 to 269 s each on 8 vCPUs (AMD EPYC).", "a crystal's single points in VASP, in r²SCAN+rVV10, r²SCAN, PBEsol and the LDA, with Bader's charges by critic2 (12 atoms): 322 s on 16 vCPUs (AMD EPYC)."]}